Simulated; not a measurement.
{"formula": "K2Zn(NH2)4", "space_group": "P2_1/c", "property": "refractive index and optical absorption", "method": {"name": "r²SCAN by independent particles, moved to HSE06's gap, without excitons, local fields, phonons or spin–orbit coupling", "program": "dft", "known_error": "In our tests on 54 crystals with direct gaps over 1.2 eV, it missed the refractive index measured below the gap by 3% on average, while Abbe numbers were about a quarter too high, and absorption near the edge was often only half the measured."}, "notes": ["The onsets share the error of HSE06's gap. In our tests on 150 semiconductors to which it gave 1 to 4 eV, HSE06 missed the measured gap by 0.3 eV on average, and was up to about 1 eV too narrow in ionic ones.", "The remaining notes are on the crystal's structure and ground state.", "The gap in r²SCAN is typically 20 to 30% too narrow, by our tests."], "values": {"refractive_index_at_long_wavelengths": 1.63, "electronic_permittivity": 2.67, "refractive_index_at_589_nm": 1.66, "refractive_index_at_589_nm_by_polarisation": {"at 5° from a": 1.64, "along b": 1.67, "nearly perpendicular to the ab plane": 1.68}, "birefringence_at_long_wavelengths": 0.032, "birefringence_at_589_nm": 0.043, "abbe_number": 31, "onset_of_direct_absorption_at_1_per_μm_eV": 3.78, "onset_above_band_gap_eV": 0.05, "onset_of_direct_absorption_at_10_per_μm_eV": 5.79, "direct_absorption_at_589_nm_per_μm": 0, "efficiency_of_an_ideal_solar_cell_0.5_μm_thick_by_direct_absorption_percent": 0.3}, "structure": {"cell": {"a": 7.395, "b": 6.81, "c": 13.212, "beta": 103.36}, "sites": [["K", "4e", 0.0917, 0.1391, 0.396], ["K", "4e", 0.4039, 0.6491, 0.0984], ["Zn", "4e", 0.1991, 0.2123, 0.1528], ["N", "4e", 0.0635, 0.7232, 0.4391], ["N", "4e", 0.2167, 0.0354, 0.7375], ["N", "4e", 0.2813, 0.5163, 0.7514], ["N", "4e", 0.3826, 0.2395, 0.0573], ["H", "4e", 0.0947, 0.5953, 0.4796], ["H", "4e", 0.1526, 0.7217, 0.3906], ["H", "4e", 0.2057, 0.643, 0.7422], ["H", "4e", 0.115, 0.018, 0.7774], ["H", "4e", 0.407, 0.5634, 0.742], ["H", "4e", 0.3817, 0.1051, 0.0226], ["H", "4e", 0.3344, 0.0158, 0.7944], ["H", "4e", 0.4884, 0.7451, 0.3938]], "relaxed_in": "r²SCAN", "starting_structure": "a calculated one from the Materials Project"}, "ground_state": {"method": "r²SCAN", "program": "dft", "energy_above_hull_meV_per_atom": 0, "magnetic_order": "none"}, "notes_on_the_results": {"notes": ["Every transition is moved up by 0.98 eV, which makes the least direct gap 3.73 eV, as in HSE06. That is also its band gap.", "The transition across r²SCAN's least direct gap, at Γ, is weak: its Kane energy 2|p|²/m is 0.89 eV, as a mean over polarisations. No transition at that point up to 3.0 eV higher has a mean Kane energy of 1 eV.", "Some polarisation reaches 1 per μm at 3.74 eV, and at 4.53 eV all of them do, a spread of 0.79 eV. The first polarisation lies perpendicular to the ab plane and the last along a, 88° apart."]}, "run_times": {"this_property": ["HSE06 single point with band energies (60 atoms, 18 k-points, bands at 6 k-points): 31 s on 32 vCPUs (AMD EPYC).", "r²SCAN single point with independent-particle optics (60 atoms, 32 k-points, 16-point k-mesh for the optics, 268 bands, k·p interpolation between the k-points): 50 s on 16 vCPUs (AMD EPYC).", "r²SCAN single point with independent-particle optics (60 atoms, 32 k-points, 1 k-point for the optics, 86 empty bands): 19 s on 16 vCPUs (AMD EPYC).", "Together these used 35 vCPU-minutes."]}}